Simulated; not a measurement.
{"material": "amorphous H₄₈Si₃₀N₂₂ at 2.353 g/cm³", "nominal_atomic_percent": {"H": 48.0, "N": 22.0, "Si": 30.0}, "how_its_cells_were_made": "Learned potentials (NEPs) cooled 6 melts of about 152 atoms (starting temperature 2900 to 3200 K) at 6.2 to 26 K/ps, at the stated density. Of several coolings of each, the amorphous one of lowest energy was annealed by the learned potential PET-MAD. The amorphous ones were 6 from the NEP fitted to PBEsol. VASP, in r²SCAN+rVV10 without spin, then relaxed each glass's atoms at 0 K. Springs hindered gas molecules from forming while it was hot. The density is an input. So fast a quench leaves far more dangling bonds than a real film has, and the composition may really crystallise or unmix.", "cell": "Number 3 of 4. One cell's values scatter about the glass's.", "atoms_in_the_cell": {"H": 74, "N": 34, "Si": 46}, "structure": {"method": "A learned potential's quench, last relaxed in r²SCAN+rVV10 by our DFT code.", "cubic_cell_side_angstrom": 10.915, "positions_angstrom": {"H": [[10.26, 2.48, 6.46], [0.92, 2.59, 9.58], [0.62, 1.37, 6.01], [6.77, 0.52, 7.13], [1.04, 2.85, 4.58], [9.72, 4.74, 7.15], [9.91, 9.9, 7.32], [7.93, 6.07, 5.74], [1.83, 8.89, 4.55], [10.04, 7.74, 8.2], [10.25, 8.81, 10.14], [0.48, 3.77, 0.72], [6.65, 10.13, 3.84], [2.24, 5.11, 8.87], [3.35, 7.66, 3.15], [5.33, 3.66, 3.46], [6.04, 1.85, 3.3], [5.05, 5.21, 5.08], [0.25, 0.77, 8.19], [10.02, 0.55, 4.98], [7.21, 3.0, 4.82], [3.14, 10.34, 5.35], [8.07, 10.63, 5.68], [9.23, 2.9, 8.56], [2.89, 0.15, 1.28], [3.51, 6.06, 10.53], [6.98, 5.1, 4.42], [8.27, 6.12, 8.05], [8.07, 9.22, 2.62], [2.85, 1.78, 5.22], [2.39, 2.38, 2.66], [2.23, 4.06, 10.54], [10.59, 5.77, 10.79], [4.49, 7.18, 1.06], [4.21, 9.06, 1.6], [3.59, 9.7, 3.18], [6.12, 1.03, 5.18], [6.51, 4.56, 6.44], [4.01, 1.03, 3.72], [0.72, 10.66, 10.32], [8.35, 8.81, 5.12], [9.6, 4.3, 9.87], [8.15, 8.11, 8.72], [0.49, 4.42, 5.66], [6.72, 4.17, 8.45], [6.4, 2.26, 6.93], [4.44, 4.79, 9.02], [9.02, 0.79, 7.6], [8.23, 8.18, 6.7], [10.85, 8.26, 6.01], [9.03, 6.49, 4.31], [8.93, 7.33, 10.11], [4.78, 2.88, 5.63], [3.22, 3.91, 4.23], [1.84, 4.09, 3.11], [0.77, 3.97, 7.82], [9.99, 6.32, 5.64], [5.87, 8.38, 3.72], [0.88, 10.09, 5.88], [5.0, 2.81, 7.77], [4.42, 0.95, 6.22], [2.43, 0.5, 7.14], [2.53, 2.07, 0.65], [1.05, 1.35, 0.75], [6.35, 9.86, 2.13], [3.98, 5.85, 3.28], [8.28, 1.11, 3.79], [10.11, 5.89, 8.81], [3.3, 9.69, 7.14], [9.53, 0.05, 9.57], [9.65, 3.44, 4.68], [4.68, 1.76, 1.79], [2.45, 0.72, 9.19], [6.79, 7.87, 1.06]], "N": [[5.74, 8.63, 9.35], [10.16, 10.55, 1.24], [5.93, 6.93, 7.15], [10.41, 7.66, 1.53], [7.2, 1.48, 9.42], [5.96, 7.56, 4.31], [4.59, 2.48, 10.18], [1.58, 8.84, 1.45], [5.36, 10.86, 0.02], [10.57, 2.17, 2.64], [10.41, 5.06, 2.84], [1.33, 9.29, 8.21], [8.09, 3.44, 2.65], [1.39, 6.38, 4.36], [9.66, 2.2, 10.86], [7.11, 3.66, 0.05], [7.49, 1.15, 1.25], [3.17, 9.27, 10.22], [3.16, 4.76, 6.7], [3.9, 4.15, 1.36], [1.17, 6.46, 7.26], [1.25, 7.17, 9.99], [8.57, 6.92, 3.49], [4.79, 0.16, 8.55], [1.78, 6.01, 1.52], [3.55, 7.23, 8.43], [10.44, 9.25, 3.7], [7.86, 9.59, 10.86], [6.21, 5.6, 2.1], [3.56, 7.38, 5.76], [8.5, 5.74, 0.99], [5.92, 6.1, 10.04], [1.41, 0.3, 3.64], [5.54, 9.56, 6.09]], "Si": [[1.22, 10.87, 8.96], [7.12, 4.87, 9.68], [7.35, 9.2, 9.25], [7.51, 4.48, 1.45], [2.56, 7.63, 4.39], [4.08, 4.16, 5.41], [7.96, 2.15, 10.81], [4.72, 4.74, 2.68], [5.24, 7.12, 8.75], [6.78, 10.54, 0.9], [1.18, 1.99, 3.39], [8.83, 8.71, 3.76], [10.87, 3.52, 10.27], [9.71, 3.53, 3.22], [6.87, 6.31, 3.64], [3.0, 9.63, 0.99], [1.02, 7.33, 0.75], [5.2, 7.88, 5.87], [5.53, 1.18, 9.7], [0.8, 5.69, 9.02], [0.03, 9.25, 2.05], [1.99, 1.71, 6.42], [2.8, 5.12, 0.46], [0.48, 5.89, 5.78], [7.65, 6.85, 6.95], [10.55, 1.33, 1.12], [2.21, 3.62, 7.68], [7.42, 1.83, 2.82], [6.66, 10.58, 5.25], [9.52, 9.97, 10.67], [0.19, 10.52, 4.67], [3.08, 10.83, 3.97], [7.75, 0.35, 8.21], [9.3, 3.33, 7.16], [4.43, 10.6, 6.96], [10.81, 8.71, 7.42], [2.31, 8.22, 9.17], [4.12, 3.38, 8.81], [7.2, 3.27, 6.26], [9.56, 6.34, 2.1], [2.9, 6.42, 7.06], [1.18, 5.37, 2.98], [3.9, 2.52, 0.81], [9.14, 5.88, 10.22], [4.67, 9.86, 9.75], [5.87, 6.8, 0.71]]}}, "density": {"method": "It's an input.", "g_per_cm3": 2.35}, "pressure": {"method": "The static pressure at that density, in r²SCAN+rVV10 by our DFT code.", "known_error": "It was within 1.5 GPa of VASP's in 19 films. It depends on the quench, and isn't a prediction of a deposited film's stress.", "caution": "Some of these results are doubtful; see the notes after them.", "gpa": 10.3, "notes_on_the_results": {"caution": ["At this density the quenched network is strongly compressed, so the values below aren't those of a film that is free of stress."]}}, "thermal_conductivity": {"method": "Calculated by the harmonic theory of Allen and Feldman, in r²SCAN+rVV10 without spin, by our plane-wave PAW DFT code. That relaxed the cell's atoms again at its volume, to 0.003 eV/Å, and found its force constants by perturbation theory, at 500 eV and the k-point (¼, ¼, ¼). They were interpolated to 4×4×4 wavevectors, with the long-ranged forces of the Born charges. A mode's diffusivity sums its couplings to the others by the heat flux, and we gave that sum's delta function a Gaussian's standard deviation of 1.7 meV, which is four spacings of the lower half of the modes. The modes have Bose–Einstein statistics, and the structure is frozen at every temperature. Anharmonicity, the long free paths of sound waves, any electrons' heat and a film's interfaces are left out.", "known_error": "It failed its check, and can read far too low. For 17 films of silicon nitride, silicon and carbon at room temperature, it gave a median 0.7 of the measured value, and 0.4 to 1.0 for eight in ten. It told them apart no better than one constant does. Hydrogenated silicon came out at a third of the measured value, and a bulk diamond-like carbon at under a tenth. Three carbon films read 0.8 to 1.5 at room temperature, and 0.4 to 0.9 at 100 K.", "cautions": ["Some of these results are doubtful; see the notes after them."], "at_300_k_w_per_m_k": 0.847, "along_x_y_and_z_at_300_k_w_per_m_k": [0.821, 0.912, 0.809], "by_temperature_w_per_m_k": {"100 K": 0.372, "150 K": 0.534, "200 K": 0.659, "250 K": 0.762, "300 K": 0.847, "400 K": 0.975, "500 K": 1.06, "600 K": 1.12}, "notes_on_the_results": {"cautions": ["In this cell, halving or doubling the Gaussian changes the value at 100 K by 11%."]}}, "dielectric_response": {"method": "Perturbation theory in r²SCAN+rVV10 by our DFT code, on a shifted 2×2×2 mesh, with the ions' part from the harmonic modes at Γ. One soft mode can dominate that part in a cell.", "known_error": "These weren't checked against measurements, and defect levels in a quenched cell's gap can inflate them. In 16 cells the electronic constant was a median 7% above that of a method in VASP, and the static one 11%.", "electronic_dielectric_constant": 4.51, "static_dielectric_constant": 8.22, "mean_born_charges_e": {"H": -0.47, "N": -2.55, "Si": 2.64}}, "notes_on_the_results": {"remarks": ["2 melts gave no relaxation. The relaxation stalled.", "The cells together hold free molecules, which a real film might lose: 1 H4Si, 2 H6Si2."]}, "run_times": ["r²SCAN+rVV10 relaxation, perturbation theory with a field and Allen–Feldman sums in our DFT code (154 atoms): 931 s on 16 vCPUs (AMD EPYC)."]}